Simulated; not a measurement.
{"formula": "LaNb2Ni9", "space_group": "R-3m", "property": "relaxed structure and formation energy", "method": {"name": "r²SCAN", "program": "dft", "known_error": "On magnetic metals in our tests, it missed measured formation enthalpies by 0.08 eV per atom and volumes by 2% on average. Its competing phases and elements may have used any of our builds. Put on one zero, their energies agreed within 0.13 meV per atom in nine of ten, but about one magnetic run in fifty ended in another state."}, "notes": ["A learned potential took the relaxation's first steps, and DFT finished it. No distortion of lower symmetry was looked for, except any that an order of spins or orbitals brings, so the crystal may be unstable against one.", "The hull is built from a list of measured and predicted phases of these elements, in the same method. Most of those were relaxed by a learned potential and then loosely by DFT, which in a few left the potential's cell as it was.", "In our tests the cohesive energies of 22 transition metals missed by 0.4 eV per atom on average, and a compound carries its elements' errors in proportion.", "The states at the Fermi level are averaged over about 0.1 eV.", "A label such as Ni1 counts that element's sites, in the structure's order.", "Our list of phases has no other structure of this formula, so none was compared."], "caution": "Some of these results are doubtful; see the notes after them.", "values": {"formation_energy_eV_per_atom": -0.186, "energy_above_hull_meV_per_atom": 89, "cohesive_energy_eV_per_atom": 5.08, "band_gap_eV": 0.0, "states_at_fermi_level_per_eV_per_atom": 0.71, "unenhanced_sommerfeld_coefficient_mJ_per_K2_per_mol_of_atoms": 1.67, "density_g_per_cm3": 8.93, "volume_Å3_per_atom": 13.22, "magnetic_order": "antiferromagnetic", "kind_of_order_is_decided_in_this_method": false, "net_moment_μB_per_formula_unit": 0.0, "dimensions_of_bonding": 3, "is_polar": false, "nearest_neighbours_Å": {"Ni–Ni": 2.35, "Nb–Ni": 2.76, "La–Ni": 2.79}, "neighbours": {"La": "18 Ni (6 at 2.79 and 12 at 3.17 Å) and 2 Nb at 3.42 Å", "Nb": "12 Ni (3 at 2.76, 6 at 2.77 and 3 at 2.83 Å), 3 Nb at 2.97 Å and 1 La at 3.42 Å", "Ni1": "6 Ni at 2.35 Å and 6 Nb at 2.83 Å [icosahedron]", "Ni2": "9 Ni (3 at 2.48, 3 at 2.50 and 3 at 2.79 Å) and 3 La at 2.79 Å", "Ni3": "7 Ni at 2.35 to 2.50 Å, 3 Nb (1 at 2.76 and 2 at 2.77 Å) and 2 La at 3.17 Å [icosahedron]"}, "lowest_mixture_of_other_formulas": [{"formula": "NbNi3", "space_group": "Pmmn", "share_of_atoms": 0.667, "formation_energy_eV_per_atom": -0.281, "structure_is_from": "the Materials Project"}, {"formula": "La2Ni7", "space_group": "P6_3/mmc", "share_of_atoms": 0.221, "formation_energy_eV_per_atom": -0.257, "structure_is_from": "the Materials Project"}, {"formula": "La7Ni16", "space_group": "I-42m", "share_of_atoms": 0.113, "formation_energy_eV_per_atom": -0.278, "structure_is_from": "the Materials Project"}], "energy_above_that_mixture_meV_per_atom": 89}, "structure": {"cell": {"a": 4.824, "c": 23.62}, "sites": [["La", "3a", 0, 0, 0], ["Nb", "6c", 0, 0, 0.1446], ["Ni", "3b", 0, 0, 0.5], ["Ni", "6c", 0, 0, 0.3332], ["Ni", "18h", 0.1644, 0.8356, 0.246]], "relaxed_in": "r²SCAN", "before_relaxation": {"source": "a guess, made by putting other elements into a known structure and scaling its cell", "space_group": "R-3m", "cell": {"a": 4.898, "c": 23.48}, "sites": [["La", "3a", 0, 0, 0], ["Nb", "6c", 0, 0, 0.1438], ["Ni", "3b", 0, 0, 0.5], ["Ni", "6c", 0, 0, 0.3333], ["Ni", "18h", 0.165, 0.835, 0.247]]}}, "notes_on_the_results": {"notes": ["The formation energy is relative to double hcp La, bcc Nb and ferromagnetic fcc Ni.", "The magnetic order is undecided, since the lowest states are too close to rank with confidence. DFT often gives a metal weak moments that the real one lacks, so this one's may not be real."]}, "run_times": {"relaxation_and_ground_state": ["The learned potential PET-OMat, first guess at the structure, which DFT may not use (12 atoms): 11 s on 4 vCPUs (AMD EPYC).", "r²SCAN single point, 8 runs (12 atoms): from 8 s (64 k-points, spin-polarised) to 55 s (242 k-points, spin-polarised, light settings) on 4 vCPUs, summing to 3.0 min.", "r²SCAN single point, 5 runs (spin-polarised): from 9 s (12 atoms, 500 k-points) to 59 s (24 atoms, 392 k-points) on 16 vCPUs, summing to 2.1 min.", "r²SCAN relaxation, 2 runs (12 atoms, 256 k-points): 13 s (spin-polarised, 5 steps) and 13 s (6 steps) on 16 vCPUs (Intel Xeon).", "r²SCAN single point with band energies (24 atoms, 392 k-points, bands at 88 k-points, spin-polarised): 1.9 min on 16 vCPUs (Intel Xeon).", "Together these used 82 vCPU-minutes."]}}